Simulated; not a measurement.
{"material": "amorphous SiO₂/largely crystalline HfO₂ with an oxide layer of 50% Hg and 50% Zr", "family": "dipole layers between amorphous silica and largely crystalline hafnia", "design": {"dopant": "Zr", "codopant": "Hg", "share": 50}, "added_cations_1e14_per_cm2": {"Hg": 3.63, "Zr": 3.63}, "method": "Learned potentials made this structure. NEP89 quenched the two films, and PET-MAD relaxed them, and then, with every mass set to 25 u, melted the middle of the stack at 5000 K, held it at 3200 K for 4.5 ps, cooled it to 1400 K in 9 ps and then to 100 K, and relaxed it. r²SCAN at 500 eV (PAW, Γ point, dipole correction) then relaxed it for up to 12 steps, towards 0.12 eV/Å. Atoms tagged 0 stayed where the potentials put them, and those tagged 2 moved as one body. The undoped stacks' and crystalline oxides' values were calculated beforehand in the DFT code, with the same PAW files. A threshold shift is the vacuum step of a blank, which is the same stack with a layer of HfO₂, less this stack's.", "check_against_measurements": "This method missed its check: for six elements, differences between mean shifts were 0.32 V off, where 0.25 was allowed and predicting no change gives 0.44. That supports a large change's direction, and not its size. The other quantities are unchecked. No measured shift was compared for Hg. No measured shift was compared for Zr.", "limits": "There is no silicon channel, gate metal or fixed charge, and the layer was put at the interface by hand. The potentials have no explicit long-range electrostatics. PET-MAD's energies favour large dipoles more than r²SCAN's do, so it probably exaggerates differences between layers. The slab's free faces can set its gap. The melt's height is fixed by an assumed volume for each oxide, which the added thickness mostly repeats.", "note": "This is one small glass. Its step scatters from glass to glass by 0.6 to 1.2 V, depending on the layer, so only the mean of many is a prediction. A state's shares are as the DFT code divides it among the atoms, and another division would give other shares.", "zero_of_the_shifts": "The blank only adds HfO₂ to HfO₂, which should shift nothing, yet its vacuum step lies 0.26 ± 0.05 V from that of the stack with no layer, for an unknown cause. So the zero of these shifts is unsure by about that much, and those from the blank were mostly more negative than the measured ones.", "r2SCAN": {"vacuum_step_hafnia_less_silica_eV": -0.794, "slab_gap_eV": 1.967, "highest_filled_state_shares": {"O": 0.88, "Si": 0.02, "Hf": 0.01, "Zr": 0.01, "Hg": 0.08}, "lowest_empty_state_shares": {"O": 0.45, "Si": 0.02, "Hf": 0.0, "Zr": 0.03, "Hg": 0.5}, "threshold_shift_V": -1.047, "largest_force_left_eV_per_angstrom": 0.109, "dopants": {"Hg": {"effective_coordination_number": 2.36, "oxygen_bond_angstrom": 2.077, "share_of_its_oxygens_on_Si": 0.67, "share_of_its_oxygens_on_Hf": 0.11}, "Zr": {"effective_coordination_number": 4.56, "oxygen_bond_angstrom": 2.038, "share_of_its_oxygens_on_Si": 0.58, "share_of_its_oxygens_on_Hf": 0.37}}, "Si_O_Si_bridges": 40, "oxygens_on_one_Si": 16, "O_O_bonds": 0}, "structure_from_the_learned_potentials": {"cell_angstrom": [10.5, 10.5, 30.0], "elements": "O Si O Si O O Si Si O Si O Si O O O O Si O O O O Si Si O O O Si O O O O O Si O O O O Si O O O O Si O O Si Si Si O O O Si O O Si O O O O O O Si Si O O O O O Si Si Si Si O Hf O O Hf O O O Hf Hf O O O Hf O Hf O Hf O O Hf O O O O Hf O O O O O Hf Hf O O Hf Hf O O Hf Hf O Hf O O Hf O O O O O O O O Hf O Hf O Hf O O O O O O Hf O O O Hf Hf Hf O Zr Zr O O O O O O O O Hg O Hg O Hg Hg Zr O Zr", "tags": "00111000011111000101011110011001010101110110101111110011011000000000001111222222211212111121222212111111212122222222212111122221112212121111211111111111111111111111", "positions_angstrom": [[10.264, 2.8, 5.761], [2.263, 7.018, 7.306], [5.312, 2.292, 15.222], [8.1, 5.695, 15.741], [4.361, 8.657, 10.251], [3.798, 2.827, 8.551], [10.419, 5.594, 7.801], [8.931, 3.667, 6.27], [3.517, 6.931, 6.303], [5.958, 7.614, 14.397], [5.352, 3.201, 11.7], [5.191, 1.62, 12.021], [8.765, 4.261, 11.686], [6.779, 9.475, 10.924], [2.628, 7.058, 8.886], [5.298, 7.05, 8.127], [6.586, 6.3, 8.719], [0.489, 0.057, 14.038], [7.691, 7.498, 8.784], [8.785, 6.681, 11.009], [1.378, 5.684, 7.123], [10.133, 0.447, 12.736], [7.189, 9.884, 12.458], [9.269, 2.325, 10.211], [0.561, 0.164, 11.407], [4.754, 1.205, 6.609], [3.985, 2.627, 6.946], [9.772, 2.036, 12.775], [2.812, 1.972, 15.411], [5.816, 10.239, 8.58], [1.142, 0.468, 6.392], [6.722, 8.644, 13.389], [9.658, 3.0, 8.832], [6.47, 0.832, 12.694], [2.437, 2.69, 6.398], [5.898, 2.875, 18.614], [10.167, 6.987, 8.578], [7.762, 5.486, 11.413], [3.936, 1.503, 13.056], [8.776, 10.073, 12.663], [7.506, 3.908, 5.484], [1.825, 8.428, 10.933], [5.432, 9.879, 10.112], [3.308, 9.922, 7.702], [0.93, 3.51, 11.325], [5.055, 7.336, 6.539], [0.673, 9.494, 10.308], [9.061, 7.519, 9.655], [6.591, 5.57, 10.188], [8.815, 4.67, 14.694], [9.682, 8.894, 10.182], [3.949, 2.481, 14.351], [1.452, 8.335, 6.798], [1.031, 9.946, 8.798], [3.146, 7.594, 10.311], [4.774, 0.723, 10.73], [5.306, 8.948, 6.316], [3.835, 4.04, 13.818], [6.738, 5.578, 12.637], [5.923, 6.235, 5.674], [10.247, 4.506, 8.984], [1.723, 9.815, 7.376], [6.281, 4.722, 6.245], [6.855, 5.044, 7.734], [4.933, 3.802, 6.317], [8.547, 2.899, 7.653], [9.44, 5.187, 6.58], [0.447, 2.175, 8.246], [0.943, 2.064, 6.677], [4.836, 10.209, 7.274], [3.94, 9.048, 16.155], [9.881, 3.098, 11.542], [9.252, 0.326, 18.892], [0.401, 9.585, 19.008], [0.637, 6.505, 24.453], [0.632, 8.947, 24.514], [9.387, 2.559, 24.092], [2.383, 6.554, 22.494], [4.133, 6.504, 24.451], [2.384, 1.307, 22.51], [2.383, 7.8, 24.083], [4.198, 4.146, 19.207], [5.946, 0.301, 18.802], [9.384, 9.279, 22.701], [6.834, 6.497, 15.125], [5.886, 2.559, 24.092], [4.218, 0.128, 20.783], [5.926, 1.61, 20.403], [0.16, 1.633, 16.467], [2.406, 6.624, 20.456], [5.881, 6.558, 22.493], [4.2, 4.1, 17.076], [0.636, 5.141, 22.976], [2.384, 4.025, 22.695], [7.635, 8.947, 24.516], [0.635, 3.703, 24.51], [7.587, 0.208, 20.89], [9.384, 7.803, 24.084], [7.622, 2.747, 20.521], [3.94, 7.906, 20.259], [0.557, 0.213, 20.822], [7.671, 4.837, 17.038], [2.85, 9.34, 14.982], [9.332, 6.916, 20.412], [4.134, 10.393, 22.992], [0.857, 2.688, 20.185], [9.387, 6.555, 22.497], [0.421, 4.399, 19.005], [7.636, 10.395, 22.994], [5.886, 4.029, 22.697], [7.636, 1.261, 24.469], [2.385, 2.556, 24.092], [0.634, 10.393, 22.993], [9.388, 4.025, 22.693], [7.638, 5.141, 22.974], [0.638, 1.26, 24.469], [4.132, 8.945, 24.512], [9.441, 1.722, 20.321], [4.136, 1.259, 24.468], [9.283, 5.608, 18.965], [4.17, 5.461, 20.917], [9.167, 6.938, 15.988], [3.192, 2.261, 18.534], [5.886, 9.283, 22.705], [7.638, 3.704, 24.507], [5.885, 1.311, 22.51], [5.884, 7.801, 24.083], [9.346, 3.112, 18.753], [7.601, 9.458, 19.31], [0.844, 7.887, 20.072], [4.134, 5.141, 22.975], [2.383, 9.28, 22.701], [7.619, 5.487, 20.809], [9.385, 1.306, 22.511], [2.33, 10.302, 19.014], [7.633, 6.506, 24.447], [0.764, 9.213, 16.984], [2.5, 1.422, 20.304], [0.545, 5.447, 20.839], [3.478, 8.144, 17.418], [4.134, 3.702, 24.508], [7.606, 4.302, 18.981], [4.267, 9.455, 18.935], [5.863, 6.852, 20.38], [0.726, 5.358, 17.237], [4.834, 5.081, 12.384], [4.674, 2.043, 17.088], [4.206, 2.737, 20.727], [7.613, 8.023, 20.771], [1.74, 6.637, 14.954], [3.516, 6.353, 11.289], [4.702, 6.836, 13.676], [5.806, 5.428, 18.999], [4.12, 10.496, 16.932], [2.432, 5.15, 19.091], [2.347, 3.135, 9.909], [5.349, 8.583, 15.544], [9.678, 3.141, 15.626], [6.007, 8.274, 18.855], [3.093, 5.351, 15.937], [2.68, 7.878, 13.311], [1.428, 0.4, 15.734], [9.228, 8.305, 18.83], [0.507, 7.136, 16.457]]}, "structure_after_r2SCAN": {"cell_angstrom": [10.5, 10.5, 30.0], "elements": "O Si O Si O O Si Si O Si O Si O O O O Si O O O O Si Si O O O Si O O O O O Si O O O O Si O O O O Si O O Si Si Si O O O Si O O Si O O O O O O Si Si O O O O O Si Si Si Si O Hf O O Hf O O O Hf Hf O O O Hf O Hf O Hf O O Hf O O O O Hf O O O O O Hf Hf O O Hf Hf O O Hf Hf O Hf O O Hf O O O O O O O O Hf O Hf O Hf O O O O O O Hf O O O Hf Hf Hf O Zr Zr O O O O O O O O Hg O Hg O Hg Hg Zr O Zr", "tags": "00111000011111000101011110011001010101110110101111110011011000000000001111222222211212111121222212111111212122222222212111122221112212121111211111111111111111111111", "positions_angstrom": [[10.264, 2.8, 5.761], [2.263, 7.018, 7.306], [5.11, 2.839, 15.37], [8.074, 6.447, 15.772], [4.263, 8.828, 10.233], [3.798, 2.827, 8.551], [10.419, 5.594, 7.801], [8.931, 3.667, 6.27], [3.517, 6.931, 6.303], [5.77, 8.147, 14.47], [5.161, 3.494, 11.596], [5.106, 1.925, 11.982], [8.747, 4.317, 11.768], [6.656, 9.674, 10.995], [2.628, 7.058, 8.886], [5.298, 7.05, 8.127], [6.586, 6.3, 8.719], [0.425, 0.063, 14.001], [7.691, 7.498, 8.784], [8.818, 6.713, 11.009], [1.378, 5.684, 7.123], [10.116, 0.548, 12.697], [7.102, 10.265, 12.452], [9.279, 2.395, 10.245], [0.542, 0.227, 11.376], [4.754, 1.205, 6.609], [3.985, 2.627, 6.946], [9.876, 2.154, 12.785], [2.51, 2.454, 15.256], [5.816, 10.239, 8.58], [1.142, 0.468, 6.392], [6.516, 9.27, 13.571], [9.658, 3.0, 8.832], [6.504, 1.279, 12.554], [2.437, 2.69, 6.398], [5.909, 3.927, 18.743], [10.167, 6.987, 8.578], [7.762, 5.56, 11.453], [3.976, 1.818, 13.155], [8.702, 10.292, 12.584], [7.506, 3.908, 5.484], [1.781, 8.478, 10.932], [5.339, 10.047, 10.132], [3.308, 9.922, 7.702], [0.942, 3.649, 11.299], [5.055, 7.336, 6.539], [0.64, 9.53, 10.302], [9.063, 7.54, 9.646], [6.631, 5.594, 10.194], [8.843, 5.448, 14.745], [9.649, 8.938, 10.155], [3.814, 2.886, 14.392], [1.452, 8.335, 6.798], [1.031, 9.946, 8.798], [3.114, 7.686, 10.293], [4.674, 0.901, 10.761], [5.306, 8.948, 6.316], [3.731, 4.42, 13.794], [6.735, 5.761, 12.662], [5.923, 6.235, 5.674], [10.247, 4.506, 8.984], [1.723, 9.815, 7.376], [6.281, 4.722, 6.245], [6.855, 5.044, 7.734], [4.933, 3.802, 6.317], [8.547, 2.899, 7.653], [9.44, 5.187, 6.58], [0.447, 2.175, 8.246], [0.943, 2.064, 6.677], [4.836, 10.209, 7.274], [3.881, 9.744, 16.394], [9.908, 3.207, 11.547], [9.228, 1.362, 19.007], [0.358, 10.577, 19.093], [0.601, 7.622, 24.566], [0.596, 10.064, 24.628], [9.35, 3.676, 24.205], [2.346, 7.671, 22.608], [4.096, 7.621, 24.565], [2.348, 2.424, 22.624], [2.346, 8.917, 24.197], [4.191, 5.192, 19.231], [5.858, 1.421, 18.887], [9.347, 10.396, 22.815], [6.738, 7.048, 15.083], [5.849, 3.676, 24.206], [4.177, 1.212, 20.902], [5.887, 2.712, 20.537], [-0.224, 2.097, 16.202], [2.389, 7.667, 20.556], [5.844, 7.675, 22.607], [4.214, 4.932, 17.11], [0.6, 6.258, 23.09], [2.347, 5.142, 22.808], [7.598, 10.064, 24.63], [0.598, 4.82, 24.624], [7.538, 1.3, 20.992], [9.347, 8.92, 24.198], [7.603, 3.825, 20.647], [3.915, 8.974, 20.463], [0.527, 1.276, 20.924], [7.689, 5.658, 17.116], [2.764, 9.969, 15.232], [9.287, 7.973, 20.527], [4.098, 11.51, 23.106], [0.862, 3.74, 20.274], [9.35, 7.672, 22.611], [0.389, 5.448, 19.136], [7.599, 11.512, 23.108], [5.849, 5.146, 22.811], [7.599, 2.378, 24.583], [2.348, 3.673, 24.206], [0.598, 11.51, 23.106], [9.351, 5.142, 22.806], [7.601, 6.258, 23.087], [0.601, 2.376, 24.582], [4.096, 10.062, 24.626], [9.419, 2.759, 20.434], [4.099, 2.376, 24.581], [9.256, 6.667, 19.063], [4.144, 6.522, 20.996], [9.058, 7.762, 15.964], [3.255, 3.151, 18.608], [5.849, 10.4, 22.818], [7.601, 4.821, 24.62], [5.848, 2.428, 22.624], [5.847, 8.918, 24.197], [9.34, 4.138, 18.882], [7.556, 10.516, 19.446], [0.805, 8.936, 20.196], [4.097, 6.258, 23.089], [2.347, 10.396, 22.815], [7.584, 6.574, 20.916], [9.349, 2.422, 22.625], [2.265, 11.323, 19.096], [7.596, 7.623, 24.561], [0.661, 9.969, 17.101], [2.457, 2.452, 20.411], [0.523, 6.517, 20.95], [3.364, 9.02, 17.745], [4.097, 4.819, 24.622], [7.595, 5.335, 19.098], [4.191, 10.472, 19.099], [5.825, 7.904, 20.494], [0.654, 6.25, 17.297], [4.799, 5.369, 12.399], [4.777, 2.818, 17.327], [4.153, 3.831, 20.79], [7.564, 9.102, 20.902], [1.665, 7.255, 14.963], [3.567, 6.449, 11.206], [4.62, 7.357, 13.593], [5.79, 6.483, 19.078], [4.277, 11.213, 17.038], [2.404, 6.176, 19.17], [2.363, 3.219, 9.906], [5.105, 8.956, 15.705], [9.535, 3.79, 15.546], [5.957, 9.35, 18.994], [3.018, 6.009, 15.928], [2.689, 8.541, 13.461], [1.197, 0.937, 15.636], [9.148, 9.353, 18.978], [0.418, 7.946, 16.411]]}, "run_times": ["melt and quench of 2 cells with the learned potential PET-MAD, 64 runs (164 atoms): 2,432 to 6,068 s each on 4 vCPUs (AMD EPYC, Intel Xeon).", "r²SCAN relaxation, 117 runs (164 atoms): 139 to 2,108 s each on 16 vCPUs (AMD EPYC, Intel Xeon).", "HSE06 single point, 2 runs (164 atoms): 415 to 482 s each on 16 vCPUs (AMD EPYC)."]}